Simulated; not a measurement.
{"formula": "MnNi5", "space_group": "P4/mmm", "property": "plasma frequency and Fermi velocity", "method": {"name": "r²SCAN", "program": "The DFT code and BoltzTraP2 26.3.1", "known_error": "In our tests on 28 metals, its plasma frequencies missed the measured ones by 13% in the median and were mostly too high, most of all in the magnets Fe and FeSn, at 1.7 and 2.6 times the measured."}, "notes": ["BoltzTraP2 interpolated the bands from 3803 irreducible k-points. The sums over the Fermi surface are at 300 K, without spin–orbit coupling. The plasma frequency is Drude's, unscreened. All electrons are taken to have one mean free path λ, which isn't calculated. Correlations that make electrons heavier are left out.", "These are the figures of the magnetic order that is given, and can change much with that order.", "The remaining notes are on the crystal's structure and ground state.", "r²SCAN can give a metal moments that are too large, or that the real one lacks, and can choose the wrong order."], "caution": "The crystal's structure or ground state is in some doubt; see the notes after the results.", "structure": {"cell": {"a": 2.503, "c": 10.479}, "sites": [["Mn", "1a", 0, 0, 0], ["Ni", "1d", 0.5, 0.5, 0.5], ["Ni", "2g", 0, 0, 0.3379], ["Ni", "2h", 0.5, 0.5, 0.1746]], "relaxed_in": "r²SCAN", "starting_structure": "a calculated one from the Alexandria database"}, "values": {"plasma_frequency_eV": 2.82, "rms_fermi_velocity_1e5_m_per_s": 1.84, "resistivity_times_mean_free_path_1e-16_ohm_m2": 13.4, "lowest_plasma_frequency_eV": 1.77, "highest_plasma_frequency_eV": 3.22, "resistivity_times_mean_free_path_along_best_axis_1e-16_ohm_m2": 10.2, "resistivity_times_mean_free_path_along_worst_axis_1e-16_ohm_m2": 35.0, "spin_polarisation_of_current_percent": 5}, "ground_state": {"method": "r²SCAN", "program": "dft", "energy_above_hull_meV_per_atom": 80, "magnetic_order": "ferrimagnetic", "kind_of_order_is_decided_in_this_method": false}, "notes_on_the_results": {"notes": ["The plasma frequency is 3.22 eV in the ab plane and 1.77 along c, with a root mean square of 2.82.", "The resistivity times λ is 10.2 × 10⁻¹⁶ Ω m² in the ab plane and 35.0 along c, with a harmonic mean of 13.4.", "The mean plasma frequency is 2.05 eV for the majority spin and 1.95 eV for the minority spin, which add in squares. In these sums the two spins have 0.48 and 0.50 states per eV and atom, with root-mean-square velocities of 1.90 and 1.79 × 10⁵ m/s. With one relaxation time, the current's spin polarisation is 5%, in favour of the majority spin.", "The remaining notes are on the crystal's structure and ground state.", "Another structure of this formula, one from Alexandria in space group Cmmm, lies 73 meV per atom below the crystal.", "The magnetic order is undecided, since the lowest states are too close to rank with confidence.", "In its magnetic order, a distortion shifts atoms by up to 0.04 Å, which is averaged out in the structure that is given."]}, "run_times": {"this_property": ["r²SCAN single point with band energies, 45 runs (24 atoms, 392 k-points, spin-polarised): from 33 s (bands at 45 k-points) to 3.7 min (bands at 190 k-points) on 16 vCPUs, summing to 91 min.", "BoltzTraP2, band interpolation and Boltzmann transport, 5 runs (24 atoms): from 10 s (40 bands, 45 irreducible k-points) to 47 s (41 bands, 1,386 irreducible k-points) on 4 vCPUs (AMD EPYC), summing to 1.7 min.", "BoltzTraP2, band interpolation and Boltzmann transport (24 atoms, 41 bands, 3,803 irreducible k-points): 1.7 min on 32 vCPUs (Intel Xeon).", "Together these used 25 vCPU-hours."]}}